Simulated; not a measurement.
{"formula": "(NH4)2V3O8", "space_group": "P4bm", "property": "magnetic ground state among collinear orders", "method": {"name": "r²SCAN+U+rVV10 (U = 1 eV on V)", "program": "dft", "known_error": "On oxides and halides with a U in our tests, it told rightly whether a magnet has a net moment or is an antiferromagnet in 158 of 184, missed measured ordered moments by 0.3 μB on average, and gave an order to 10 of 11 that really have none. Its competing phases and elements may have used one too. Put on one zero, their energies agreed within 0.13 meV per atom in nine of ten, but about one magnetic run in fifty ended in another state."}, "notes": ["The moments are spins alone, and a site's is that within a sphere whose radius is about 0.4 of its atom's shortest bond.", "A label such as V1 counts that element's sites, in the structure's order.", "A U can give moments to a compound with one d electron that really has none, as it does the metal SrVO₃, and VO₂, whose ions really pair."], "caution": "Some of these results are doubtful; see the notes after them.", "structure": {"cell": {"a": 8.867, "c": 5.445}, "sites": [["N", "4c", 0.1734, 0.6734, 0], ["H", "4c", 0.107, 0.607, 0.1087], ["H", "4c", 0.2436, 0.7436, 0.1008], ["H", "8d", 0.1065, 0.7394, 0.8905], ["V", "2a", 0, 0, 0.5357], ["V", "4c", 0.3674, 0.8674, 0.5387], ["O", "2a", 0, 0, 0.2427], ["O", "2b", 0.5, 0, 0.6577], ["O", "4c", 0.3724, 0.8724, 0.2378], ["O", "8d", 0.0818, 0.1934, 0.6467]], "relaxed_in": "r²SCAN+U+rVV10 (U = 1 eV on V)", "starting_structure": "a measured one from the Crystallography Open Database"}, "values": {"magnetic_order": "ferromagnetic", "kind_of_order_is_decided_in_this_method": false, "net_moment_μB_per_formula_unit": 1.0, "magnetisation_T": 0.054, "site_moments_μB": {"V1": 0.65, "V2": 0.04, "O1": -0.11}, "list_of_orders": [{"order": "parallel spins", "energy_meV_per_magnetic_atom": 0}, {"order": "spins opposed in all of the V1–V1 pairs at 5.45 Å and none at 6.27 Å", "energy_meV_per_magnetic_atom": 0.0}, {"order": "spins opposed in all of the V1–V1 pairs at 5.45 Å and half at 6.27 Å", "energy_meV_per_magnetic_atom": 0.5}, {"order": "spins opposed in none of the V1–V1 pairs at 5.45 Å and half at 6.27 Å", "energy_meV_per_magnetic_atom": 0.5}]}, "ground_state": {"method": "r²SCAN+U+rVV10", "program": "dft", "energy_above_hull_meV_per_atom": 35}, "notes_on_the_results": {"notes": ["By their coarse meshes of k-points, the list's energies can be several meV off.", "The lowest orders that were compared lie within 1 meV per magnetic atom of each other, so in this method the crystal would order only below about 10 K, if at all, unless other pairs of spins couple more strongly.", "The magnetic order is undecided, since the lowest states are too close to rank with confidence. One of them has opposed spins and no net moment, and the values are for another.", "This is the lowest state found from seven collinear starts. The list's distances and energies, per magnetic atom, are from rougher runs with fewer k-points, on the structure relaxed from parallel spins. With the full k-points, and relaxed only where that promised a gain, the best other state lies within 0.1 meV per magnetic atom of it. In the rougher runs, an opposed order at +0.9 meV per magnetic atom has a gap in r²SCAN+U+rVV10 that is 0.09 eV wider than parallel spins'. The list leaves out further states, from +0.9 up. The atoms that count as magnetic here are 1/3 of the V.", "The electrons with a U may settle in several states, and this is the lowest that a search found in this cell."]}}